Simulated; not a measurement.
{"formula": "K4YAc3O8", "space_group": "R-3m", "property": "effective masses", "method": {"name": "r²SCAN without spin–orbit coupling or phonons, as the bare bands' conductivity masses, averaged over each edge's carriers at 300 K", "program": "The DFT code and BoltzTraP2 26.3.1", "known_error": "In our tests against HSE06 with spin–orbit coupling, r²SCAN's mean masses were 8% off for the electrons of 12 semiconductors and 13% off for the holes of nine, which were mostly too light."}, "notes": ["A carrier's mass is the harmonic mean over directions.", "The distance to the next band is the least at one k-point, among the states within 0.1 eV of the edge.", "Spin–orbit coupling on its heavy atoms can change the masses markedly.", "The calculated cell is nearly 4 copies of a smaller one. That folds the bands, so the next band can be the same one, brought from another wavevector.", "The remaining notes are on the crystal's structure and ground state.", "The gap in r²SCAN is typically 20 to 30% too narrow, by our tests.", "With spin–orbit coupling a gap in r²SCAN is usually too narrow, so it needn't be nearer the real one than the gap without."], "structure": {"cell": {"a": 7.511, "c": 18.76}, "sites": [["K", "3a", 0, 0, 0], ["K", "9e", 0.5, 0, 0], ["Y", "3b", 0, 0, 0.5], ["Ac", "9d", 0.5, 0, 0.5], ["O", "6c", 0, 0, 0.2335], ["O", "18h", 0.1568, 0.8432, 0.5641]], "relaxed_in": "r²SCAN", "starting_structure": "a calculated one from the Alexandria database"}, "values": {"electron_mass_mₑ": 0.45, "electron_masses_by_direction_mₑ": {"in the ab plane": 0.43, "along c": 0.48}, "electron_density_of_states_mass_mₑ": 0.44, "effective_density_of_conduction_states_at_300_K_per_cm3": 7.3e+18, "distance_to_the_next_conduction_band_eV": 0.22, "hole_mass_mₑ": 1.7, "hole_masses_by_direction_mₑ": {"in the ab plane": 1.2, "along c": 5.7}, "hole_density_of_states_mass_mₑ": 3.1, "effective_density_of_valence_states_at_300_K_per_cm3": 1.4e+20, "distance_to_the_next_valence_band_eV": 0.0}, "ground_state": {"method": "r²SCAN", "program": "dft", "energy_above_hull_meV_per_atom": 30, "magnetic_order": "none"}, "notes_on_the_results": {"notes": ["Two bands meet at the valence top, to within 5 meV."]}, "run_times": {"this_property": ["r²SCAN single point with band energies (16 atoms, 3×3×3 k-mesh, bands at 32 k-points): 37 s on 4 vCPUs (Intel Xeon).", "r²SCAN single point with band energies, 4 runs (16 atoms, 3×3×3 k-mesh): from 17 s (bands at 113 k-points) to 58 s (bands at 320 k-points) on 16 vCPUs, summing to 2.6 min.", "BoltzTraP2, band interpolation and Boltzmann transport (16 atoms, 10 bands, 277 irreducible k-points): 4 s on 4 vCPUs (AMD EPYC).", "Together these used 45 vCPU-minutes."]}}